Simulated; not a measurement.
{"material": "amorphous SiO₂/largely crystalline HfO₂ with an oxide layer of 75% Ba and 25% Ca", "family": "dipole layers between amorphous silica and largely crystalline hafnia", "design": {"dopant": "Ca", "codopant": "Ba", "share": 75}, "added_cations_1e14_per_cm2": {"Ba": 5.44, "Ca": 1.81}, "method": "Learned potentials made this structure. NEP89 quenched the two films, and PET-MAD relaxed them, and then, with every mass set to 25 u, melted the middle of the stack at 5000 K, held it at 3200 K for 4.5 ps, cooled it to 1400 K in 9 ps and then to 100 K, and relaxed it. r²SCAN at 500 eV (PAW, Γ point, dipole correction) then relaxed it for up to 12 steps, towards 0.12 eV/Å. Atoms tagged 0 stayed where the potentials put them, and those tagged 2 moved as one body. The undoped stacks' and crystalline oxides' values were calculated beforehand in the DFT code, with the same PAW files. A threshold shift is the vacuum step of a blank, which is the same stack with a layer of HfO₂, less this stack's.", "check_against_measurements": "This method missed its check: for six elements, differences between mean shifts were 0.32 V off, where 0.25 was allowed and predicting no change gives 0.44. That supports a large change's direction, and not its size. The other quantities are unchecked. No measured shift was compared for Ba. No measured shift was compared for Ca.", "limits": "There is no silicon channel, gate metal or fixed charge, and the layer was put at the interface by hand. The potentials have no explicit long-range electrostatics. PET-MAD's energies favour large dipoles more than r²SCAN's do, so it probably exaggerates differences between layers. The slab's free faces can set its gap. The melt's height is fixed by an assumed volume for each oxide, which the added thickness mostly repeats.", "note": "This is one small glass. Its step scatters from glass to glass by 0.6 to 1.2 V, depending on the layer, so only the mean of many is a prediction. A state's shares are as the DFT code divides it among the atoms, and another division would give other shares.", "zero_of_the_shifts": "The blank only adds HfO₂ to HfO₂, which should shift nothing, yet its vacuum step lies 0.26 ± 0.05 V from that of the stack with no layer, for an unknown cause. So the zero of these shifts is unsure by about that much, and those from the blank were mostly more negative than the measured ones.", "threshold_shift_of_all_cells_V": {"mean": -1.33, "standard_error": 0.085, "cells": 128, "mean_from_the_stack_with_no_layer": -1.065}, "r2SCAN": {"vacuum_step_hafnia_less_silica_eV": -0.033, "slab_gap_eV": 3.858, "highest_filled_state_shares": {"O": 0.95, "Si": 0.0, "Hf": 0.04, "Ca": 0.0, "Ba": 0.01}, "lowest_empty_state_shares": {"O": 0.68, "Si": 0.21, "Hf": 0.01, "Ca": 0.01, "Ba": 0.09}, "threshold_shift_V": -0.935, "largest_force_left_eV_per_angstrom": 1.474, "dopants": {"Ba": {"effective_coordination_number": 4.66, "oxygen_bond_angstrom": 2.664, "share_of_its_oxygens_on_Si": 0.41, "share_of_its_oxygens_on_Hf": 0.64}, "Ca": {"effective_coordination_number": 5.08, "oxygen_bond_angstrom": 2.352, "share_of_its_oxygens_on_Si": 0.17, "share_of_its_oxygens_on_Hf": 0.83}}, "Si_O_Si_bridges": 45, "oxygens_on_one_Si": 6, "O_O_bonds": 0}, "structure_from_the_learned_potentials": {"cell_angstrom": [10.5, 10.5, 30.0], "elements": "O O O Si O O Si O O Si Si Si O O Si Si O Si O Si O Si Si Si O O Si O Si O O O Si Si O O Si O O Si O O Si O O O O O O O O O O Si O Si Si O O Si O O O O O O O O Si O O O O Hf Hf O O O O O O O O Hf Hf O O Hf O O O Hf O O O O Hf Hf O O O O Hf O Hf O O O Hf O Hf Hf O O O O O Hf Hf Hf O O O Hf Hf O O Hf O Hf O O O Hf O Hf O O O O Hf O Hf O Ca O O O O Ba Ba Ba Ba Ba O O Ca O Ba O", "tags": "0110111100111100010000100000110111010111101111010000110011100111100010102121122122212112121111111122221112222122121112211221221112222211211222111111111111111111", "positions_angstrom": [[9.99, 1.163, 5.642], [6.735, 1.656, 10.886], [3.031, 10.288, 13.539], [6.334, 0.602, 7.431], [10.381, 8.25, 9.589], [8.316, 7.748, 12.382], [7.563, 6.421, 11.864], [8.182, 10.131, 13.583], [8.33, 4.993, 8.134], [7.31, 4.896, 9.398], [0.138, 1.43, 9.391], [3.671, 7.654, 9.583], [7.978, 9.804, 10.988], [1.084, 2.386, 10.289], [10.016, 8.405, 8.022], [2.273, 7.023, 7.252], [2.165, 5.665, 6.354], [5.032, 7.588, 12.452], [5.89, 4.426, 8.718], [10.462, 2.546, 6.431], [2.137, 4.033, 8.423], [7.879, 7.685, 6.208], [3.361, 3.866, 12.445], [8.198, 4.75, 6.517], [9.816, 9.944, 7.521], [5.176, 10.099, 6.879], [4.969, 8.501, 7.101], [7.59, 0.715, 6.413], [5.425, 1.986, 11.692], [7.183, 6.254, 10.291], [8.616, 7.689, 7.646], [4.932, 3.522, 11.912], [9.336, 4.053, 11.349], [7.608, 9.219, 12.433], [2.608, 6.528, 8.777], [8.048, 3.828, 10.366], [9.007, 10.452, 6.196], [9.626, 2.965, 12.449], [2.624, 4.302, 11.048], [7.708, 0.599, 10.117], [2.842, 2.37, 13.104], [3.49, 7.952, 6.657], [3.022, 8.918, 14.495], [5.969, 8.933, 12.423], [9.122, 1.322, 9.935], [4.113, 1.064, 11.265], [8.546, 9.016, 5.444], [8.724, 5.345, 12.265], [6.987, 0.029, 8.796], [0.841, 7.789, 7.301], [8.214, 6.169, 5.674], [1.482, 3.083, 6.07], [4.27, 7.211, 11.048], [3.74, 1.022, 12.873], [6.249, 7.796, 6.363], [5.566, 3.624, 7.319], [1.512, 3.91, 9.944], [3.953, 7.822, 13.648], [0.92, 0.064, 9.532], [2.477, 4.132, 6.838], [10.492, 2.224, 8.013], [6.142, 6.373, 12.703], [0.85, 9.084, 11.877], [2.603, 8.806, 9.891], [1.515, 8.423, 14.633], [5.664, 2.043, 7.631], [4.088, 3.887, 6.691], [4.992, 8.235, 8.69], [1.059, 9.155, 10.317], [6.736, 4.058, 6.27], [0.113, 4.688, 10.466], [9.41, 3.754, 6.087], [3.578, 0.34, 22.542], [6.433, 0.384, 20.378], [2.165, 5.596, 23.027], [8.546, 6.746, 18.162], [3.124, 0.169, 18.42], [8.786, 2.098, 24.506], [8.788, 9.094, 24.507], [4.145, 3.494, 18.377], [1.05, 0.347, 22.741], [6.301, 3.848, 22.742], [0.728, 9.098, 24.553], [8.373, 3.787, 20.296], [10.082, 0.346, 24.134], [6.265, 4.439, 16.332], [6.455, 3.672, 19.454], [2.166, 9.096, 23.027], [7.574, 1.945, 20.97], [8.787, 5.598, 24.509], [2.264, 2.15, 20.815], [1.02, 3.693, 20.131], [2.01, 9.243, 20.894], [5.345, 1.354, 13.27], [10.028, 2.519, 20.456], [8.618, 3.671, 18.203], [8.299, 7.345, 20.11], [6.362, 2.941, 17.525], [8.829, 7.341, 22.549], [3.536, 9.094, 24.5], [8.83, 0.342, 22.55], [0.728, 2.097, 24.554], [4.797, 10.498, 17.219], [1.985, 5.45, 20.879], [4.745, 7.427, 20.564], [6.302, 0.349, 22.741], [3.576, 3.844, 22.543], [1.048, 3.846, 22.739], [4.829, 7.346, 24.128], [10.036, 5.154, 19.963], [7.418, 9.098, 23.034], [2.164, 2.098, 23.026], [7.688, 9.279, 20.876], [5.976, 2.097, 24.555], [7.676, 5.612, 20.968], [9.974, 0.478, 18.355], [4.857, 1.662, 20.695], [4.829, 0.346, 24.127], [10.082, 3.846, 24.132], [9.979, 5.407, 17.783], [3.524, 9.366, 15.942], [1.051, 7.346, 22.74], [6.303, 7.348, 22.743], [4.625, 3.657, 20.261], [4.829, 3.846, 24.127], [5.976, 5.596, 24.555], [10.153, 8.228, 20.028], [9.83, 2.083, 17.329], [6.255, 0.81, 18.471], [7.416, 2.098, 23.033], [3.534, 2.095, 24.497], [3.536, 5.598, 24.498], [0.729, 5.595, 24.553], [10.082, 7.346, 24.132], [5.051, 1.689, 16.272], [1.415, 7.208, 20.016], [3.578, 7.342, 22.542], [6.157, 9.394, 16.36], [6.357, 7.545, 19.446], [8.827, 3.845, 22.55], [7.417, 5.597, 23.035], [5.976, 9.099, 24.554], [3.26, 0.32, 20.387], [3.282, 7.524, 19.299], [9.974, 0.065, 20.585], [0.828, 3.533, 18.124], [3.042, 4.915, 13.568], [1.002, 6.676, 18.137], [10.056, 5.059, 15.858], [6.12, 6.923, 17.07], [0.96, 6.616, 13.006], [2.719, 3.384, 16.208], [8.184, 4.078, 14.663], [0.174, 0.726, 13.36], [7.981, 2.035, 16.324], [4.852, 5.511, 20.808], [6.848, 0.538, 15.077], [0.514, 1.618, 15.829], [1.096, 9.293, 17.23], [4.871, 9.565, 20.568]]}, "structure_after_r2SCAN": {"cell_angstrom": [10.5, 10.5, 30.0], "elements": "O O O Si O O Si O O Si Si Si O O Si Si O Si O Si O Si Si Si O O Si O Si O O O Si Si O O Si O O Si O O Si O O O O O O O O O O Si O Si Si O O Si O O O O O O O O Si O O O O Hf Hf O O O O O O O O Hf Hf O O Hf O O O Hf O O O O Hf Hf O O O O Hf O Hf O O O Hf O Hf Hf O O O O O Hf Hf Hf O O O Hf Hf O O Hf O Hf O O O Hf O Hf O O O O Hf O Hf O Ca O O O O Ba Ba Ba Ba Ba O O Ca O Ba O", "tags": "0110111100111100010000100000110111010111101111010000110011100111100010102121122122212112121111111122221112222122121112211221221112222211211222111111111111111111", "positions_angstrom": [[9.99, 1.163, 5.642], [6.85, 1.608, 10.943], [2.995, 10.082, 13.092], [6.334, 0.602, 7.431], [10.376, 8.242, 9.579], [8.35, 7.673, 12.418], [7.592, 6.364, 11.878], [8.193, 10.093, 13.516], [8.33, 4.993, 8.134], [7.31, 4.896, 9.398], [0.196, 1.376, 9.354], [3.676, 7.63, 9.599], [7.996, 9.685, 10.917], [1.129, 2.33, 10.266], [10.016, 8.405, 8.022], [2.273, 7.023, 7.252], [2.165, 5.665, 6.354], [5.069, 7.513, 12.421], [5.89, 4.426, 8.718], [10.462, 2.546, 6.431], [2.137, 4.033, 8.423], [7.879, 7.685, 6.208], [3.388, 3.769, 12.413], [8.198, 4.75, 6.517], [9.816, 9.944, 7.521], [5.176, 10.099, 6.879], [4.969, 8.501, 7.101], [7.59, 0.715, 6.413], [5.472, 1.933, 11.633], [7.214, 6.24, 10.297], [8.616, 7.689, 7.646], [4.975, 3.46, 11.898], [9.342, 4.014, 11.291], [7.652, 9.141, 12.381], [2.608, 6.528, 8.777], [8.047, 3.785, 10.319], [9.007, 10.452, 6.196], [9.66, 2.914, 12.369], [2.65, 4.269, 11.036], [7.757, 0.53, 10.119], [2.829, 2.238, 12.928], [3.49, 7.952, 6.657], [3.026, 8.919, 14.281], [6.016, 8.848, 12.374], [9.192, 1.218, 9.924], [4.19, 1.069, 11.045], [8.546, 9.016, 5.444], [8.737, 5.268, 12.238], [6.987, 0.029, 8.796], [0.841, 7.789, 7.301], [8.214, 6.169, 5.674], [1.482, 3.083, 6.07], [4.33, 7.129, 11.01], [3.707, 0.895, 12.613], [6.249, 7.796, 6.363], [5.566, 3.624, 7.319], [1.534, 3.867, 9.942], [4.016, 7.742, 13.631], [1.02, 0.016, 9.371], [2.477, 4.132, 6.838], [10.492, 2.224, 8.013], [6.162, 6.292, 12.692], [0.69, 9.239, 11.836], [2.602, 8.74, 10.007], [1.56, 8.362, 14.524], [5.664, 2.043, 7.631], [4.088, 3.887, 6.691], [4.992, 8.235, 8.69], [1.038, 9.169, 10.309], [6.736, 4.058, 6.27], [0.118, 4.632, 10.403], [9.41, 3.754, 6.087], [3.623, 0.242, 22.313], [6.478, 0.309, 20.195], [2.21, 5.499, 22.798], [8.634, 6.697, 17.976], [3.098, 0.107, 18.218], [8.831, 2.0, 24.278], [8.833, 8.996, 24.279], [3.48, 3.591, 18.648], [1.095, 0.249, 22.513], [6.346, 3.75, 22.513], [0.773, 9.0, 24.325], [8.433, 3.704, 19.993], [10.127, 0.248, 23.905], [6.201, 4.167, 16.098], [6.417, 3.586, 19.149], [2.211, 8.999, 22.798], [7.65, 1.894, 20.722], [8.832, 5.5, 24.28], [2.174, 1.982, 20.648], [1.239, 3.628, 19.681], [2.078, 9.132, 20.665], [5.28, 1.199, 13.15], [10.118, 2.44, 19.757], [8.616, 3.663, 17.831], [8.373, 7.286, 19.931], [6.576, 2.717, 17.312], [8.874, 7.243, 22.32], [3.581, 8.996, 24.271], [8.875, 0.244, 22.322], [0.772, 2.0, 24.326], [4.798, 10.355, 17.146], [2.033, 5.365, 20.654], [4.845, 7.364, 20.383], [6.347, 0.251, 22.512], [3.622, 3.746, 22.315], [1.094, 3.749, 22.51], [4.874, 7.249, 23.9], [10.153, 5.009, 19.667], [7.463, 9.0, 22.806], [2.209, 2.0, 22.797], [7.735, 9.198, 20.662], [6.02, 1.999, 24.326], [7.788, 5.504, 20.714], [10.019, 0.257, 18.15], [4.89, 1.588, 20.479], [4.874, 0.248, 23.898], [10.127, 3.748, 23.904], [10.041, 5.367, 17.51], [3.506, 9.687, 15.6], [1.096, 7.248, 22.512], [6.348, 7.25, 22.514], [4.629, 3.639, 20.222], [4.874, 3.748, 23.899], [6.021, 5.498, 24.327], [10.228, 8.124, 19.842], [9.902, 1.961, 17.305], [6.35, 0.678, 18.28], [7.461, 2.0, 22.804], [3.58, 1.997, 24.268], [3.581, 5.5, 24.27], [0.774, 5.498, 24.324], [10.127, 7.248, 23.904], [5.094, 1.589, 16.245], [1.513, 7.135, 19.837], [3.624, 7.244, 22.313], [6.055, 9.17, 16.233], [6.441, 7.456, 19.249], [8.872, 3.747, 22.322], [7.462, 5.5, 22.806], [6.021, 9.001, 24.326], [3.279, 0.273, 20.19], [3.406, 7.382, 19.079], [10.096, -0.054, 20.38], [0.839, 3.59, 17.692], [3.082, 4.755, 13.593], [1.092, 6.67, 17.933], [10.027, 5.417, 15.501], [6.255, 6.682, 16.93], [0.872, 6.377, 13.271], [2.894, 3.237, 16.12], [8.334, 3.885, 14.596], [0.162, 0.695, 13.343], [8.032, 1.81, 16.216], [5.011, 5.478, 20.743], [6.774, 0.346, 14.976], [0.515, 1.624, 15.75], [1.122, 9.2, 17.062], [4.91, 9.504, 20.277]]}, "run_times": ["melt and quench of 2 cells with the learned potential PET-MAD, 64 runs (160 atoms): 2,040 to 4,809 s each on 4 vCPUs (AMD EPYC, Intel Xeon).", "r²SCAN relaxation, 128 runs (160 atoms): 93 to 1,182 s each on 16 vCPUs (AMD EPYC, Intel Xeon).", "HSE06 single point, 4 runs (160 atoms): 399 to 710 s each on 16 vCPUs (AMD EPYC, Intel Xeon)."]}